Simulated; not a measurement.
{"formula": "RbPa2Se5", "space_group": "Immm", "property": "relaxed structure and formation energy", "method": {"name": "r²SCAN+rVV10", "program": "dft", "known_error": "On compounds of Pa to Cm in our tests, with or without rVV10, it missed over 50 measured formation enthalpies by 0.07 to 0.08 eV per atom and 147 volumes by 2.2% on average. Its competing phases and elements may have used any of our builds. Put on one zero, their energies agreed within 0.13 meV per atom in nine of ten, but about one magnetic run in fifty ended in another state."}, "notes": ["A learned potential took the relaxation's first steps, and DFT finished it. No distortion of lower symmetry was looked for, except any that an order of spins or orbitals brings, so the crystal may be unstable against one.", "The values with spin–orbit coupling rest on a further run, with no atom moved and the spins started along c. All the others leave it out. With Pa to Cm we haven't tested the coupling's effect on the formation energy against measurement, and it can differ much between functionals and between programs.", "The hull is built from a list of measured and predicted phases of these elements, in the same method. Most of those were relaxed by a learned potential and then loosely by DFT, which in a few left the potential's cell as it was.", "In our tests the cohesive energies of Th to Cm missed by up to 1 eV per atom.", "The states at the Fermi level are averaged over about 0.1 eV.", "A label such as Se1 counts that element's sites, in the structure's order.", "The formation energy is relative to bcc Rb, tetragonal Pa and trigonal Se.", "Few compounds of Pa have been made, so a missing competing phase is likelier than usual.", "A partly filled 5f shell has several states in r²SCAN, and a calculation can end in one that is up to 0.1 eV per atom above the lowest, with another gap and another ranking of the magnetic orders.", "The moments on protactinium are the spins alone, without the orbital moment, which opposes the spin and is usually as large or larger. The real moments on protactinium, and their order, may be quite different, or they may vanish.", "Protactinium has no stable isotope, so this crystal is radioactive.", "r²SCAN+rVV10 can give a metal moments that are too large, or that the real one lacks, and can choose the wrong order."], "caution": "Some of these results are doubtful; see the notes after them.", "values": {"formation_energy_eV_per_atom": -1.621, "energy_above_hull_meV_per_atom": 27, "cohesive_energy_eV_per_atom": 5.13, "band_gap_eV": 0.0, "states_at_fermi_level_per_eV_per_atom": 0.29, "unenhanced_sommerfeld_coefficient_mJ_per_K2_per_mol_of_atoms": 0.68, "density_g_per_cm3": 6.85, "volume_Å3_per_atom": 28.55, "magnetic_order": "antiferromagnetic", "kind_of_order_is_decided_in_this_method": false, "net_moment_μB_per_formula_unit": 0.0, "formation_energy_with_spin_orbit_eV_per_atom": -1.632, "band_gap_with_spin_orbit_eV": 0.0, "states_at_fermi_level_with_spin_orbit_per_eV_per_atom": 0.56, "dimensions_of_bonding": 3, "is_polar": false, "nearest_neighbours_Å": {"Pa–Se": 2.75, "Rb–Se": 3.59}, "neighbours": {"Rb": "10 Se at 3.59 Å", "Pa": "7 Se (1 at 2.75, 4 at 2.88 and 2 at 2.92 Å)", "Se1": "2 Pa at 2.75 Å (180° apart) and 2 Rb at 3.59 Å", "Se2": "3 Pa (2 at 2.88 and 1 at 2.92 Å) and 2 Rb at 3.59 Å"}, "lowest_mixture_of_other_formulas": [{"formula": "RbPaSe3", "space_group": "Cmcm", "share_of_atoms": 0.625, "formation_energy_eV_per_atom": -1.597, "structure_is_from": "our own calculations"}, {"formula": "PaSe2", "space_group": "Pnma", "share_of_atoms": 0.375, "formation_energy_eV_per_atom": -1.637, "structure_is_by_analogy": true}], "energy_above_that_mixture_meV_per_atom": -9}, "structure": {"cell": {"a": 4.294, "b": 7.175, "c": 14.826}, "sites": [["Rb", "2a", 0, 0, 0], ["Pa", "4j", 0.5, 0, 0.3144], ["Se", "2d", 0.5, 0, 0.5], ["Se", "8l", 0, 0.2593, 0.3443]], "relaxed_in": "r²SCAN+rVV10", "before_relaxation": {"source": "a calculated one from the Open Quantum Materials Database", "space_group": "Immm", "cell": {"a": 4.376, "b": 7.189, "c": 14.962}, "sites": [["Rb", "2a", 0, 0, 0], ["Pa", "4j", 0.5, 0, 0.3145], ["Se", "2d", 0.5, 0, 0.5], ["Se", "8l", 0, 0.2559, 0.3423]]}}, "notes_on_the_results": {"notes": ["Through its 7 Se, Pa shares edges with 6 Pa, and a corner with 1 Pa. That count leaves out Rb.", "The crystal lies 27 meV per atom above another structure of this formula, one built by analogy with a form of CsPa₂Se₅, in space group I4/mcm. That structure has a formation energy of −1.648 eV per atom and 27.7 Å³ per atom, and is listed with 16 atoms in its primitive cell. On its own mesh of k-points, that structure's gap is 0.7 eV in r²SCAN+rVV10 (a full calculation may find another magnetic order, and a gap that differs by about 1 eV).", "The relaxed crystal is itself among the listed phases, one from OQMD.", "The magnetic order is undecided, since the lowest states are too close to rank with confidence.", "It has no gap, as the valence and conduction bands overlap, by at least 0.56 eV. r²SCAN puts the filled 5f levels of protactinium too high and the empty ones too low, which can close a gap.", "With spin–orbit coupling it has no gap, as the valence and conduction bands overlap by at least 0.31 eV. Without it there is none, as they overlap by at least 0.56 eV. The two overlaps come from different k-points, so a change in them needn't all be the coupling's. Spin–orbit coupling's change in the states at the Fermi level is so large that it may come from a sharp peak in the density of states, and is then unreliable."]}, "run_times": {"relaxation_and_ground_state": ["The learned potential PET-MAD, first guess at the structure, which DFT may not use (8 atoms): 8 s on 4 vCPUs (Intel Xeon).", "r²SCAN+rVV10 single point, 2 runs (8 atoms): 15 s (192 k-points, light settings) and 20 s (48 k-points, spin-polarised) on 4 vCPUs (Intel Xeon).", "r²SCAN+rVV10 single point, 17 runs (spin-polarised): from 6 s (8 atoms, 240 k-points, light settings) to 56 s (32 atoms, 108 k-points, light settings) on 16 vCPUs, summing to 7.0 min.", "r²SCAN+rVV10 relaxation (8 atoms, 200 k-points, spin-polarised, 6 steps): 26 s on 16 vCPUs (Intel Xeon).", "r²SCAN+rVV10 single point with band energies, 2 runs (16 atoms, 216 k-points, spin-polarised): 40 s (bands at 21 k-points) and 60 s (bands at 126 k-points) on 16 vCPUs (Intel Xeon).", "r²SCAN+rVV10 single point with density of states (16 atoms, 40 k-points, 320-point k-mesh for the density of states, spin-polarised): 49 s on 16 vCPUs (Intel Xeon).", "r²SCAN+rVV10+SOC single point with density of states (16 atoms, 40 k-points, 320-point k-mesh for the density of states): 59 s on 16 vCPUs (AMD EPYC).", "r²SCAN+rVV10+SOC single point with band energies (16 atoms, 40 k-points, bands at 12 k-points): 37 s on 16 vCPUs (AMD EPYC).", "Together these used 3.1 vCPU-hours."]}}